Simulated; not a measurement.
{"formula": "RhIr(BO3)2", "space_group": "R-3", "property": "relaxed structure and formation energy", "method": {"name": "r²SCAN", "program": "dft", "known_error": "On oxides and halides in our tests, it missed measured formation enthalpies by 0.07 eV per atom and volumes by 1% on average. Its competing phases and elements may have used any of our builds. Put on one zero, their energies agreed within 0.13 meV per atom in nine of ten, but about one magnetic run in fifty ended in another state."}, "notes": ["A learned potential took the relaxation's first steps, and DFT finished it. No distortion of lower symmetry was looked for, except any that an order of spins or orbitals brings, so the crystal may be unstable against one.", "The values with spin–orbit coupling rest on a further run, with no atom moved. All the others leave it out.", "The hull is built from a list of measured and predicted phases of these elements, in the same method. Most of those were relaxed by a learned potential and then loosely by DFT, which in a few left the potential's cell as it was.", "In our tests the cohesive energies of 22 transition metals missed by 0.4 eV per atom on average, and a compound carries its elements' errors in proportion.", "The formation energy is relative to fcc Rh, fcc Ir, α-rhombohedral B and O₂ molecules.", "Our list of phases has no other structure of this formula, so none was compared.", "In our tests on compounds of Rh, Ir, Pd, Pt or Au with oxygen or a halogen, the gap in r²SCAN was typically 30 to 50% narrower than HSE06's, which may itself be too wide."], "values": {"formation_energy_eV_per_atom": -1.682, "energy_above_hull_meV_per_atom": 46, "cohesive_energy_eV_per_atom": 5.88, "band_gap_eV": 1.65, "gap_is_direct": false, "least_direct_gap_eV": 1.69, "density_g_per_cm3": 7.52, "volume_Å3_per_atom": 9.12, "magnetic_order": "none", "formation_energy_with_spin_orbit_eV_per_atom": -1.69, "band_gap_with_spin_orbit_eV": 1.59, "least_direct_gap_with_spin_orbit_eV": 1.6, "dimensions_of_bonding": 3, "is_polar": false, "nearest_neighbours_Å": {"B–O": 1.37, "Ir–O": 2.05, "Rh–O": 2.05}, "neighbours": {"Rh": "6 O at 2.05 Å [RhO₆ octahedron]", "Ir": "6 O at 2.05 Å [IrO₆ octahedron]", "B": "3 O at 1.37 Å", "O": "1 B at 1.37 Å, 1 Ir at 2.05 Å and 1 Rh at 2.05 Å"}, "shortest_distances_of_other_pairs_Å": {"Rh–Ir": 3.62}, "lowest_mixture_of_other_formulas": [{"formula": "RhBO3", "space_group": "R-3c", "share_of_atoms": 0.5, "formation_energy_eV_per_atom": -1.757, "structure_is_from": "Alexandria"}, {"formula": "B2O3", "space_group": "P3_121", "share_of_atoms": 0.25, "formation_energy_eV_per_atom": -2.544, "structure_is_from": "the Materials Project"}, {"formula": "IrO2", "space_group": "P4_2/mnm", "share_of_atoms": 0.225, "formation_energy_eV_per_atom": -0.949, "structure_is_from": "the Materials Project"}, {"formula": "Ir", "share_of_atoms": 0.025}], "energy_above_that_mixture_meV_per_atom": 46}, "structure": {"cell": {"a": 4.669, "c": 14.492}, "sites": [["Rh", "3a", 0, 0, 0], ["Ir", "3b", 0, 0, 0.5], ["B", "6c", 0, 0, 0.2503], ["O", "18f", 0.0006, 0.2943, 0.25]], "relaxed_in": "r²SCAN", "before_relaxation": {"source": "a calculated one from the Open Quantum Materials Database", "space_group": "R-3", "cell": {"a": 4.68, "c": 14.493}, "sites": [["Rh", "3a", 0, 0, 0], ["Ir", "3b", 0, 0, 0.5], ["B", "6c", 0, 0, 0.2499], ["O", "18f", 0.0018, 0.2952, 0.2497]]}}, "notes_on_the_results": {"notes": ["Through its 6 O, Rh shares corners with 6 Ir and 6 B. Through its 6 O, Ir shares corners with 6 Rh and 6 B. Through its 3 O, B shares corners with 3 Rh and 3 Ir.", "No moments survive from a start with parallel spins.", "The band gap is indirect, from a point near k = (0.11, 0.36, 1.42) to the zone-boundary point k = (0, 0.5, 1). At their nearest, the two edges' k-points lie 0.27 Å⁻¹ apart. The least direct gap lies at the zone-boundary point k = (0, 0.5, 1). Here k is in the reciprocal axes of the conventional cell."]}, "run_times": {"relaxation_and_ground_state": ["The learned potential PET-MAD, first guess at the structure, which DFT may not use (10 atoms): 18 s on 4 vCPUs (AMD EPYC).", "r²SCAN single point, 3 runs (10 atoms): from 5 s (81 k-points) to 11 s (448 k-points) on 4 vCPUs (AMD EPYC), summing to 24 s.", "r²SCAN relaxation (10 atoms, 100 k-points, 6 steps): 11 s on 4 vCPUs (AMD EPYC).", "r²SCAN single point with band energies, 3 runs (10 atoms, 100 k-points): from 6 s (bands at 19 k-points) to 12 s (bands at 139 k-points) on 4 vCPUs (AMD EPYC), summing to 25 s.", "r²SCAN+SOC single point with band energies (10 atoms, 81 k-points, bands at 11 k-points): 11 s on 4 vCPUs (AMD EPYC).", "Together these used 5.9 vCPU-minutes."]}}